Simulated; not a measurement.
{"formula": "LiTlFe2Br8", "space_group": "C2/m", "property": "magnetic ground state among collinear orders", "method": {"name": "r²SCAN+U+rVV10 (U = 2.5 eV on Fe)", "program": "dft", "known_error": "On oxides and halides with a U in our tests, it told rightly whether a magnet has a net moment or is an antiferromagnet in 158 of 184, missed measured ordered moments by 0.3 μB on average, and gave an order to 10 of 11 that really have none. Its competing phases and elements may have used any of our builds. Put on one zero, their energies agreed within 0.13 meV per atom in nine of ten, but about one magnetic run in fifty ended in another state."}, "notes": ["The moments are spins alone, and a site's is that within a sphere whose radius is about 0.4 of its atom's shortest bond.", "A label such as Br1 counts that element's sites, in the structure's order.", "The values with spin–orbit coupling rest on a further run, with no atom moved and the spins started along c. All the others leave it out.", "In our tests on five chlorides and bromides, the gap in r²SCAN with a U was up to 1.5 eV too narrow."], "caution": "Some of these results are doubtful; see the notes after them.", "structure": {"cell": {"a": 10.692, "b": 7.581, "c": 9.364, "beta": 97.63}, "sites": [["Li", "2a", 0, 0, 0], ["Tl", "2c", 0, 0, 0.5], ["Fe", "4i", 0.3917, 0, 0.2184], ["Br", "4i", 0.249, 0, 0.0067], ["Br", "4i", 0.3076, 0, 0.4371], ["Br", "8j", 0.0245, 0.2494, 0.2152]], "relaxed_in": "r²SCAN+U+rVV10 (U = 2.5 eV on Fe)", "starting_structure": "a calculated one from the Alexandria database"}, "values": {"magnetic_order": "antiferromagnetic", "kind_of_order_is_decided_in_this_method": true, "net_moment_μB_per_formula_unit": 0.0, "site_moments_μB": {"Fe": [3.88, -3.88], "Br1": [0.14, -0.14], "Br2": [0.13, -0.13], "Br3": [0.12, -0.12]}, "with_spin_orbit": {"sizes_of_spin_moments_μB": {"Fe": 3.88}}, "without_it_on_the_same_k_points": {"sizes_of_spin_moments_μB": {"Fe": 3.88}}, "list_of_orders": [{"order": "the ground state's order (spins opposed in all of the Fe–Fe pairs at 4.96 Å, none at 5.47 Å and half at 6.08 Å)", "energy_meV_per_magnetic_atom": -7.0}, {"order": "spins opposed in all of the Fe–Fe pairs at 4.96 Å, all at 5.47 Å and half at 6.08 Å", "energy_meV_per_magnetic_atom": -5.8}, {"order": "spins opposed in none of the Fe–Fe pairs at 4.96 Å, none at 5.47 Å and half at 6.08 Å", "energy_meV_per_magnetic_atom": -5.7}, {"order": "spins opposed in none of the Fe–Fe pairs at 4.96 Å, all at 5.47 Å and half at 6.08 Å", "energy_meV_per_magnetic_atom": -4.5}, {"order": "parallel spins", "energy_meV_per_magnetic_atom": 0}]}, "ground_state": {"method": "r²SCAN+U+rVV10", "program": "dft", "energy_above_hull_meV_per_atom": 42}, "notes_on_the_results": {"notes": ["By their coarse meshes of k-points, the list's energies can be several meV off.", "Spins are opposed in all of the Fe–Fe pairs at 4.96 Å and in none at 5.47 Å. The spins form (1 1 −1) layers 1.9 to 3.5 Å apart, two up and two down.", "This is the lowest state found from 18 collinear starts. The list's distances and energies, per Fe, are from rougher runs with fewer k-points, on the structure relaxed from parallel spins. With the two compared states relaxed and with the full k-points, this state lies 7.1 meV per Fe below parallel spins. The list leaves out further states, from −4.3 up.", "In its magnetic order, a distortion shifts atoms by up to 0.01 Å, which is averaged out in the structure that is given."]}}